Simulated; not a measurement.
{"formula": "TeSe2O6", "space_group": "R3", "property": "dielectric response", "method": {"name": "r²SCAN perturbation theory for the field, and r²SCAN+rVV10 finite displacements for the vibrations, at 0 K", "program": "dft", "known_error": "In our tests against measurements, in r²SCAN, electronic permittivities of main-group and closed-shell compounds were typically 4% too high (65 crystals)."}, "notes": ["The indices and the reflectance, at normal incidence, hold well below the gap and above the vibrations, and the polarisability is by Clausius and Mossotti's relation. A single permittivity is a mean over directions, and the single index and the reflectance follow from the mean electronic permittivity. The principal indices are listed lowest first, and the birefringence is their spread.", "Tensors have x along a and y in the plane of a and b, and a Born tensor is that of the atom at its site's listed position, with a row for each direction of the field. An element's sites are numbered in the structure's order.", "The listed frequencies are harmonic, at Γ and transverse, with each degenerate set given once, and a negative one is imaginary. Stability away from Γ wasn't calculated.", "The values leave out spin–orbit coupling.", "The remaining notes are on the crystal's structure and ground state.", "The gap in r²SCAN+rVV10 is typically 20 to 30% too narrow, by our tests.", "With spin–orbit coupling a gap in r²SCAN+rVV10 is usually too narrow, so it needn't be nearer the real one than the gap without."], "structure": {"cell": {"a": 5.047, "c": 18.81}, "sites": [["Te", "3a", 0, 0, 0], ["Se", "3a", 0, 0, 0.2242], ["Se", "3a", 0, 0, 0.4431], ["O", "9b", 0.0334, 0.6808, 0.9293], ["O", "9b", 0.0342, 0.3524, 0.0712]], "relaxed_in": "r²SCAN+rVV10", "starting_structure": "a calculated one from the Alexandria database"}, "values": {"static_permittivity": null, "electronic_permittivity": 4.92, "ionic_permittivity": null, "refractive_index": 2.22, "principal_refractive_indices": [1.971, 2.332, 2.332], "birefringence": 0.361, "reflectance_below_the_gap": 0.143, "electronic_polarisability_Å3_per_formula_unit": 18.7, "static_permittivity_tensor": null, "electronic_permittivity_tensor": [[5.44, 0, 0], [0, 5.44, 0], [0, 0, 3.89]], "born_charges_e": [{"site": "Te", "mean": 6.41, "tensor": [[7.07, 0.03, 0], [-0.03, 7.07, 0], [0, 0, 5.09]]}, {"site": "Se1", "mean": 3.16, "tensor": [[3.79, 1.17, 0], [-1.17, 3.79, 0], [0, 0, 1.9]]}, {"site": "Se2", "mean": 3.18, "tensor": [[3.84, -1.26, 0], [1.26, 3.84, 0], [0, 0, 1.85]]}, {"site": "O1", "mean": -2.12, "tensor": [[-3.27, 1.14, 1.91], [1.83, -1.63, -1.61], [0.67, -0.68, -1.44]]}, {"site": "O2", "mean": -2.13, "tensor": [[-0.66, 0.37, 0.35], [-0.35, -4.23, -2.39], [0.13, -0.85, -1.5]]}], "infrared_active_frequencies_cm-1": [-154, 96, 128, 150, 165, 188, 287, 308, 310, 336, 370, 404, 562, 666, 747, 803], "permittivity_that_each_adds": null, "other_optical_frequencies_cm-1": [], "highest_polar_longitudinal_frequency_cm-1": 803}, "ground_state": {"method": "r²SCAN+rVV10", "program": "dft", "energy_above_hull_meV_per_atom": 113, "magnetic_order": "none"}, "notes_on_the_results": {"notes": ["The static permittivity is too unsure to count as a result. A vibration at Γ is imaginary, at 154i cm⁻¹, so in r²SCAN+rVV10 the crystal would distort, unless zero-point motion or heat holds it. The ions' response holds only at a minimum. From the electrons and the real vibrations alone, the static permittivity would be 27.1 in the plane of a and b and 7.16 along c, with a mean of 20.4. That leaves out a polar vibration that came out imaginary or at zero, so a real crystal's value may be far higher for a field along that vibration's dipole.", "The lowest optical vibration's kinetic energy is 76% O, 14% Se and 10% Te, and the highest one's 92% O.", "By site, the lowest vibration's kinetic energy is 39% O1, 36% O2 and 10% Te.", "The remaining notes are on the crystal's structure and ground state.", "Another structure of this formula, one from OQMD in space group P2_1/c, whose strongest bonds, judged by their lengths, form a three-dimensional network, lies 34 meV per atom below the crystal."]}, "run_times": {"this_property": ["r²SCAN+rVV10 finite-difference Γ-point phonons with their ground state (9 atoms, 128 k-points): 54 s on 16 vCPUs (AMD EPYC).", "r²SCAN DFPT permittivity and Born charges with their ground state (9 atoms, 128 k-points, further k-points of its own for the field's response): 14 s on 16 vCPUs (AMD EPYC).", "Together these used 18 vCPU-minutes."]}}